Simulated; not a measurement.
{"material": "amorphous As₂₃Ga₁₇Se₆₀", "family": "selector and phase-change alloys", "design": {"base": "Se", "second": "As", "second_percent": 23, "third": "Ga", "third_percent": 17, "fourth": null, "fourth_percent": 0}, "nominal_atomic_percent": {"As": 23.0, "Ga": 17.0, "Se": 60.0}, "method": "One cell of this glass, which learned potentials quenched from the melt and DFT then relaxed. One cell's values scatter about the glass's. The melts were cooled under a load, which was chosen to bring six trial glasses near their measured densities. So fast a quench leaves more disorder than a real glass has, and the composition may really crystallise or unmix. VASP then calculated the cells in r²SCAN+rVV10 at one k-point, without spin. A cell counts as relaxed if no force is over 0.15 eV/Å. A learned potential proposes how the ions follow a strain or a field, and directions in which it slides are pinned. That can leave one cell's modulus a fifth too high. The moduli are Voigt's averages, an upper bound. Neighbours are counted within 0.4 Å of the sum of their covalent radii but not across four-membered rings, and their means are over the atoms. The mean bond length averages each kind of bond's median. The formation energy is from the elements' crystals and molecules, whose runs had their own cutoff and k-meshes, with no correction. The electrons' responses are plain r²SCAN's. The spectrum is of independent electrons on a finer mesh, with the empty bands raised by HSE06's shift. Tauc's line is fitted where α is 100,000 to 400,000 per cm. The index is at 1550 nm, from that spectrum alone. The index leaves out the defects' absorption, below the Tauc gap or under 0.25 eV in r²SCAN. A nearly gapless cell's index can be a fifth from the others'.", "check_against_measurements": {"summary": "Against measurements on chalcogenide films and glasses, this method's mean error, and its root-mean-square error in a change, were: density 3% low and 4% (32 cases, and 1 with no value); Young's modulus 14% low and 20% (32 cases); index 7% high and 11% (18 cases); dielectric constant κ 4% high and 24% (8 cases, and 2 with no value); Tauc gap 22% low and 29% (27 cases). Over amorphous materials of all sorts, they were 1% high and 2% for 50 bond lengths, and 1% high and 13% for 53 coordination numbers. Between like materials the Tauc gap did no better than predicting no change. There were too few cases to judge dielectric constant κ. No formation energy or thermal conductivity was compared.", "properties": {"density": {"bar": "met", "least_change_taken_as_resolved": "10%"}, "Young's modulus": {"bar": "missed, with an error in a change of 20%, against a bar of 13% and 44% for predicting no change", "least_change_taken_as_resolved": "22%"}, "refractive index": {"bar": "missed, with an error in a change of 11%, against a bar of 3.5% and 22% for predicting no change", "least_change_taken_as_resolved": "13%"}, "mean bond length": {"bar": "missed, with an error in a change of 2.7% among films, against a bar of 2% and 22% for predicting no change", "least_change_taken_as_resolved": "4%"}, "mean coordination number": {"bar": "missed, with an error in a change of 13% (15% among films), against a bar of 10% and 69% for predicting no change", "least_change_taken_as_resolved": "17%"}}, "failed": {"Tauc gap, between like materials": "an error in a change of 29%, against a bar of 9% and 24% for predicting no change"}}, "atoms_in_the_cell": {"As": 23, "Ga": 17, "Se": 60}, "density_g_per_cm3": 4.609, "youngs_modulus_gpa": 22.841, "mean_coordination": 2.72, "mean_bond_length_angstrom": 2.428, "formation_energy_ev_per_atom": -0.26, "bulk_modulus_gpa": 17.296, "shear_modulus_gpa": 8.923, "failures": [], "structure_from_the_learned_potential": {"cubic_cell_side_angstrom": 13.953, "positions_angstrom": {"As": [[0.695, 11.034, 10.553], [4.787, 3.366, 8.312], [6.468, 9.062, 5.336], [5.941, 3.019, 4.83], [4.137, 12.963, 0.4], [7.464, 13.799, 5.651], [10.783, 12.033, 4.222], [6.752, 0.569, 12.519], [3.008, 8.939, 9.184], [6.921, 6.139, 9.651], [4.724, 3.325, 1.067], [11.361, 4.026, 5.726], [8.489, 7.896, 1.039], [13.595, 3.446, 12.232], [1.393, 1.565, 7.876], [13.202, 9.984, 8.849], [8.234, 4.343, 8.497], [6.114, 7.819, 1.829], [1.192, 12.652, 2.557], [4.248, 5.166, 2.811], [1.086, 1.781, 0.758], [8.439, 3.537, 1.929], [8.408, 8.32, 7.909]], "Ga": [[11.172, 11.913, 10.397], [1.08, 7.424, 6.78], [5.139, 11.688, 10.659], [10.531, 1.908, 10.062], [11.494, 5.476, 2.719], [3.606, 9.918, 3.299], [4.454, 13.665, 7.577], [10.498, 0.843, 6.46], [5.975, 9.354, 12.757], [12.74, 0.049, 12.488], [7.858, 0.342, 2.114], [0.484, 8.039, 3.287], [11.481, 9.26, 2.657], [1.476, 4.62, 8.994], [9.512, 8.686, 11.686], [10.559, 5.736, 10.934], [11.643, 7.751, 6.044]], "Se": [[2.883, 6.544, 8.236], [9.593, 1.593, 1.177], [10.437, 13.91, 11.601], [8.291, 9.877, 13.494], [5.716, 9.303, 10.376], [6.807, 10.089, 7.522], [9.195, 8.717, 3.153], [2.878, 2.634, 9.639], [11.151, 3.51, 11.87], [4.126, 8.578, 5.244], [9.399, 10.369, 10.017], [3.256, 12.281, 3.683], [3.347, 4.229, 13.138], [5.156, 7.343, 13.667], [12.436, 3.491, 3.607], [8.328, 2.784, 10.307], [5.843, 1.385, 3.034], [1.692, 12.814, 0.167], [1.233, 9.864, 7.392], [1.864, 9.24, 1.828], [4.316, 0.714, 12.661], [10.313, 5.47, 8.542], [1.676, 8.842, 11.136], [9.053, 13.061, 7.253], [0.916, 4.037, 1.917], [12.727, 1.028, 0.709], [6.446, 5.148, 3.747], [3.611, 3.589, 4.531], [12.855, 11.416, 12.209], [2.849, 0.836, 6.187], [12.536, 12.285, 8.449], [6.806, 3.946, 0.098], [8.311, 12.49, 3.712], [5.732, 10.138, 2.14], [0.752, 3.67, 6.932], [5.337, 4.493, 10.43], [11.923, 1.648, 8.207], [5.602, 12.346, 5.907], [7.156, 12.915, 10.767], [0.227, 5.322, 10.844], [10.32, 6.063, 4.795], [10.052, 9.413, 6.569], [12.893, 9.376, 4.68], [12.691, 7.341, 1.646], [7.174, 6.952, 6.319], [1.823, 5.549, 0.325], [6.022, 1.334, 8.463], [1.434, 6.413, 4.674], [1.554, 1.077, 2.977], [11.887, 0.1, 4.567], [4.192, 11.049, 12.83], [9.311, 2.759, 5.545], [12.966, 6.771, 7.731], [3.362, 12.353, 9.243], [0.212, 1.405, 11.085], [7.085, 12.916, 0.317], [9.942, 5.112, 0.936], [11.598, 7.593, 11.997], [11.516, 11.559, 1.963], [8.265, 6.421, 11.648]]}}, "structure_relaxed_by_dft": {"cubic_cell_side_angstrom": 14.018, "positions_angstrom": {"As": [[0.551, 11.185, 10.498], [4.822, 3.244, 8.43], [6.422, 9.15, 5.547], [5.964, 3.107, 4.948], [4.398, 13.022, 0.436], [7.569, 13.918, 5.691], [10.862, 12.143, 4.259], [6.815, 0.53, 12.454], [2.995, 9.208, 9.11], [6.918, 6.104, 9.647], [4.677, 3.173, 1.174], [11.511, 4.086, 5.618], [8.476, 7.925, 1.185], [13.607, 3.46, 12.277], [1.459, 1.57, 7.922], [13.154, 10.003, 8.829], [8.219, 4.319, 8.446], [6.067, 7.809, 1.909], [1.257, 12.676, 2.676], [4.308, 5.128, 2.841], [1.112, 1.327, 0.63], [8.425, 3.551, 1.871], [8.522, 8.394, 8.019]], "Ga": [[11.152, 11.948, 10.427], [1.094, 7.439, 6.874], [5.122, 11.595, 10.775], [10.582, 1.902, 10.009], [11.497, 5.575, 2.622], [3.619, 9.995, 3.369], [4.554, 13.656, 7.719], [10.658, 0.891, 6.438], [5.992, 9.333, 12.84], [12.682, 0.01, 12.482], [7.902, 0.383, 2.126], [0.439, 8.17, 3.27], [11.438, 9.329, 2.72], [1.514, 4.679, 9.013], [9.5, 8.638, 11.742], [10.574, 5.714, 10.895], [11.699, 7.773, 6.022]], "Se": [[2.9, 6.619, 8.326], [9.66, 1.625, 1.188], [10.397, 13.984, 11.557], [8.308, 9.832, 13.598], [5.711, 9.239, 10.45], [6.936, 10.254, 7.639], [9.137, 8.823, 3.279], [2.842, 2.667, 9.743], [11.168, 3.492, 11.848], [4.063, 8.648, 5.357], [9.395, 10.369, 10.105], [3.346, 12.377, 3.701], [3.368, 4.255, 13.154], [5.119, 7.369, 13.809], [12.65, 3.653, 3.427], [8.405, 2.846, 10.325], [5.908, 1.491, 3.046], [1.761, 13.001, 0.177], [1.146, 9.923, 7.399], [1.858, 9.422, 1.853], [4.386, 0.633, 12.668], [10.271, 5.505, 8.482], [1.753, 9.109, 11.12], [9.188, 13.189, 7.258], [1.17, 4.686, 2.265], [12.768, 0.845, 0.688], [6.513, 5.167, 3.811], [3.643, 3.645, 4.617], [12.84, 11.475, 12.241], [3.069, 0.906, 6.318], [12.484, 12.313, 8.445], [6.708, 3.865, 0.098], [8.365, 12.607, 3.732], [5.778, 10.146, 2.254], [0.831, 3.67, 6.953], [5.401, 4.417, 10.51], [12.037, 1.731, 8.2], [5.726, 12.425, 5.987], [7.173, 12.777, 10.843], [0.172, 5.309, 10.851], [10.366, 6.095, 4.748], [10.152, 9.464, 6.637], [12.918, 9.46, 4.702], [12.693, 7.483, 1.631], [7.242, 7.059, 6.4], [1.558, 5.292, 0.115], [6.001, 1.19, 8.86], [1.689, 6.716, 4.667], [1.533, 1.082, 2.97], [12.029, 0.12, 4.546], [4.188, 11.048, 13.001], [9.481, 2.796, 5.43], [13.026, 6.673, 7.642], [3.383, 12.223, 9.278], [0.215, 1.366, 11.2], [7.117, 13.013, 0.285], [9.934, 5.144, 0.842], [11.62, 7.583, 11.938], [11.506, 11.613, 1.981], [8.28, 6.379, 11.655]]}}, "run_times": ["melt and quench on a learned NEP in LAMMPS, and an anneal on PET-MAD-S 1.6, 6 runs (100 atoms): 769 to 1,109 s each on 4 vCPUs (AMD EPYC, Intel Xeon).", "r²SCAN+rVV10 relaxation in VASP, 6 runs (100 atoms): 587 to 922 s each on 16 vCPUs (AMD EPYC, Intel Xeon).", "a step, with no result, 4 runs: 90 to 163 s each on 16 vCPUs (AMD EPYC, Intel Xeon).", "r²SCAN+rVV10 elastic constants in VASP, 6 runs (100 atoms): 803 to 1,237 s each on 16 vCPUs (AMD EPYC, Intel Xeon).", "HSE06 levels in VASP, 4 runs (100 atoms): 166 to 1,307 s each on 16 vCPUs (AMD EPYC, Intel Xeon).", "r²SCAN optical spectrum in VASP, 4 runs (100 atoms): 471 to 866 s each on 16 vCPUs (AMD EPYC)."]}